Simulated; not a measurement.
{"formula": "RbTlFeCl4", "space_group": "P-1", "property": "magnetic ground state among collinear orders", "method": {"name": "r²SCAN+U+rVV10 (U = 2.5 eV on Fe)", "program": "dft", "known_error": "On oxides and halides with a U in our tests, it told rightly whether a magnet has a net moment or is an antiferromagnet in 158 of 184, missed measured ordered moments by 0.3 μB on average, and gave an order to 10 of 11 that really have none. Its competing phases and elements may have used any of our builds. Put on one zero, their energies agreed within 0.13 meV per atom in nine of ten, but about one magnetic run in fifty ended in another state."}, "notes": ["The moments are spins alone, and a site's is that within a sphere whose radius is about 0.4 of its atom's shortest bond.", "A label such as Cl4 counts that element's sites, in the structure's order.", "The values with spin–orbit coupling rest on a further run, with no atom moved and the spins started along c. All the others leave it out.", "In our tests on five chlorides and bromides, the gap in r²SCAN with a U was up to 1.5 eV too narrow.", "With a U, an order of the d orbitals can distort a crystal far more than it really does."], "caution": "Some of these results are doubtful; see the notes after them.", "structure": {"cell": {"a": 6.801, "b": 7.006, "c": 9.112, "alpha": 90.89, "beta": 110.19, "gamma": 90.76}, "sites": [["Rb", "2i", 0.1927, 0.2507, 0.0313], ["Tl", "2i", 0.3014, 0.2464, 0.5842], ["Fe", "2i", 0.2046, 0.7446, 0.7711], ["Cl", "2i", 0.0208, 0.9991, 0.2925], ["Cl", "2i", 0.0315, 0.5084, 0.2914], ["Cl", "2i", 0.3554, 0.742, 0.0428], ["Cl", "2i", 0.4324, 0.7783, 0.639]], "relaxed_in": "r²SCAN+U+rVV10 (U = 2.5 eV on Fe)", "starting_structure": "a calculated one from the Alexandria database"}, "values": {"magnetic_order": "antiferromagnetic", "kind_of_order_is_decided_in_this_method": true, "net_moment_μB_per_formula_unit": 0.0, "site_moments_μB": {"Fe": [3.46, -3.46], "Cl4": [0.04, -0.04], "Cl3": [0.04, -0.04], "Cl1": [0.04, -0.04], "Cl2": [0.04, -0.04]}, "with_spin_orbit": {"sizes_of_spin_moments_μB": {"Fe": 3.46}}, "without_it_on_the_same_k_points": {"sizes_of_spin_moments_μB": {"Fe": 3.46}}, "list_of_orders": [{"order": "the ground state's order (spins opposed in none of the Fe–Fe pairs at 5.80 Å, all at 5.83 Å, none at 5.88 Å, all at 6.72 Å and none at 6.76 Å)", "energy_meV_per_magnetic_atom": -0.7}, {"order": "spins opposed in all of the Fe–Fe pairs at 5.80 Å, none at 5.83 Å, all at 5.88 Å, all at 6.72 Å and none at 6.76 Å", "energy_meV_per_magnetic_atom": -0.7}, {"order": "spins opposed in all of the Fe–Fe pairs at 5.80 Å, none at 5.83 Å, all at 5.88 Å, none at 6.72 Å and all at 6.76 Å", "energy_meV_per_magnetic_atom": -0.7}, {"order": "spins opposed in none of the Fe–Fe pairs at 5.80 Å, none at 5.83 Å, all at 5.88 Å, all at 6.72 Å and none at 6.76 Å", "energy_meV_per_magnetic_atom": -0.7}, {"order": "parallel spins", "energy_meV_per_magnetic_atom": 0}]}, "ground_state": {"method": "r²SCAN+U+rVV10", "program": "dft", "energy_above_hull_meV_per_atom": 51}, "notes_on_the_results": {"notes": ["By their coarse meshes of k-points, the list's energies can be several meV off.", "The lowest orders that were compared lie within 1 meV per magnetic atom of each other, so in this method the crystal would order only below about 10 K, if at all, unless other pairs of spins couple more strongly.", "The crystal's relaxation began in space group P2_1/m with 14 atoms in the primitive cell, and didn't keep that symmetry.", "Spins are parallel out to 5.80 Å, and opposed in all of the Fe–Fe pairs at 5.83 Å and in none at 5.88 Å. The spins form (−1 1 1) layers 1.8 to 2.9 Å apart, two up and two down.", "This is the lowest state found from 22 collinear starts. The list's distances and energies, per Fe, are from rougher runs with fewer k-points, on the structure relaxed from parallel spins. With the full k-points, and relaxed only where that promised a gain, this state lies 0.7 meV per Fe below parallel spins. Relaxing this order promised next to no gain, so its structure is the one to which the parallel start relaxed. The list leaves out further states, from −0.7 up.", "The electrons with a U may settle in several states, and this is the lowest that a search found in this cell. The orbitals with a U have less symmetry than the starting structure, and the atoms were free to follow."]}}